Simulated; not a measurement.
{"formula": "MnZnGa2", "space_group": "P4/mmm", "property": "orbital make-up of the electronic states", "method": {"name": "r²SCAN, with Löwdin's projections of the states", "program": "our DFT code", "known_error": "In our tests on 61 crystals, our DFT code and VASP agreed within 0.05 eV on a centre and 1 point on a share nine times in ten, but another choice of orbitals often changes a share by 10 to 60% of itself, and typically moves a centre by 0.1 eV, or by 0.3 for an early metal's d and 0.7 for a metal's p."}, "notes": ["Our DFT code projects the states on free atoms' orbitals, made orthogonal by Löwdin's method, and our own script averages over energy, so counts and shares are approximate.", "A shell's centre is the mean energy of the middle 80% of its filled states, over all its element's atoms, and its marks are the means around their 10% and 90% points. Its count includes its share of the bonds, so a formally empty shell has one too.", "In our tests against measurement (in arXiv:1505.05245 and arXiv:2007.11150), r²SCAN put the d states of Zn and Cd 1.6 to 3.2 eV too high.", "Energies are from the Fermi level, and states are counted down to −12 eV, or −17 for Zn 3d, Ga 4s and Ga 4p. A shell may have gaps between its marks, so its centre is a mean and needn't be a level. Weight in a distant band can pull a mark far out, and the centre too.", "Densities of states are of both spins, and are converged to about 5%, except beside narrow peaks and in dips. Those at the Fermi level are averaged over about 0.1 eV, so beside a steep edge they take in its tail.", "The rest of the states lies in shells that aren't named, such as most elements' outer s, or in no orbital, as between the atoms. Most metals' empty p shells aren't projected on, so their neighbours' counts and shares take in part of that weight.", "The remaining notes are on the crystal's structure and ground state.", "r²SCAN can give a metal moments that are too large, or that the real one lacks, and can choose the wrong order."], "values": {"filled_shells": {"Mn 3d": {"electrons_per_atom": 5.7, "centre_eV": -3.04, "lower_mark_eV": -4.6, "upper_mark_eV": -1.3}, "Zn 3d": {"electrons_per_atom": 9.9, "centre_eV": -8.09, "lower_mark_eV": -8.4, "upper_mark_eV": -7.6}, "Ga 4s": {"electrons_per_atom": 1.2, "centre_eV": -7.04, "lower_mark_eV": -10.8, "upper_mark_eV": -1.9}, "Ga 4p": {"electrons_per_atom": 2.6, "centre_eV": -4.41, "lower_mark_eV": -9.2, "upper_mark_eV": -1.2}}, "states_at_the_fermi_level_per_eV_per_atom": 0.22, "mean_states_per_eV_per_atom_in_ranges_from_the_fermi_level": {"−1.5 to 0 eV": 0.31, "−0.3 to 0 eV": 0.21, "0 to 0.3 eV": 0.23, "0 to 1.5 eV": 0.46}, "shares_at_the_fermi_level_percent": {"Mn 3d": 38, "Ga 4p": 33, "Ga 4s": 11, "Zn 3d": 1, "the rest": 17}, "states_at_the_fermi_level_per_eV_per_atom_of_its_element": {"Mn 3d": 0.33, "Zn 3d": 0.008, "Ga 4s": 0.049, "Ga 4p": 0.14}}, "structure": {"cell": {"a": 3.924, "c": 3.818}, "sites": [["Mn", "1a", 0, 0, 0], ["Zn", "1c", 0.5, 0.5, 0], ["Ga", "2e", 0, 0.5, 0.5]], "relaxed_in": "r²SCAN", "starting_structure": "a calculated one from the Alexandria database"}, "ground_state": {"method": "r²SCAN", "program": "our DFT code", "energy_above_hull_meV_per_atom": 18, "magnetic_order": "antiferromagnetic"}, "notes_on_the_results": {"notes": ["Within 1.5 eV of the Fermi level the density of states, per eV and atom and averaged over about 0.1 eV, is highest (0.94) at the upper end of that range. Within 1.5 eV of the Fermi level it is lowest (0.21) at −0.05 eV."]}, "run_times": {"this_property": ["Our DFT code, r²SCAN single point with density of states (8 atoms, 9×9×9 k-mesh, 17×17×17 k-mesh for the density of states, spin-polarised): 33 s on 16 vCPUs (Intel Xeon)."]}}